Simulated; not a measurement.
{"material": "amorphous SiO₂/largely crystalline HfO₂ with an oxide layer of 50% Dy and 50% La", "family": "dipole layers between amorphous silica and largely crystalline hafnia", "design": {"dopant": "La", "codopant": "Dy", "share": 50}, "added_cations_1e14_per_cm2": {"Dy": 3.63, "La": 3.63}, "method": "Learned potentials made this structure. NEP89 quenched the two films, and PET-MAD relaxed them, and then, with every mass set to 25 u, melted the middle of the stack at 5000 K, held it at 3200 K for 4.5 ps, cooled it to 1400 K in 9 ps and then to 100 K, and relaxed it. r²SCAN in our DFT code at 500 eV (PAW, Γ point, dipole correction) then relaxed it for up to 12 steps, towards 0.12 eV/Å. Atoms tagged 0 stayed where the potentials put them, and those tagged 2 moved as one body. The undoped stacks' and crystalline oxides' values were calculated beforehand in our DFT code, with the same PAW files. A threshold shift is the vacuum step of a blank, which is the same stack with a layer of HfO₂, less this stack's. The learned potential is poor for open 4f shells, so it melted Y in place of Dy, and only the DFT relaxation tells the two apart. There Dy is trivalent, with its 4f electrons held in the core, so their levels are left out of the gap.", "check_against_measurements": "This method missed its check: for six elements, differences between mean shifts were 0.32 V off, where 0.25 was allowed and predicting no change gives 0.44. That supports a large change's direction, and not its size. The other quantities are unchecked. Measured with Dy alone, in other stacks: about −0.25 V from a 1 nm cap, of which an unknown share reached the interface (Van Elshocht et al., Journal of Vacuum Science and Technology B 27, 209, 2009).", "limits": "There is no silicon channel, gate metal or fixed charge, and the layer was put at the interface by hand. The potentials have no explicit long-range electrostatics. PET-MAD's energies favour large dipoles more than r²SCAN's do, so it probably exaggerates differences between layers. The slab's free faces can set its gap. The melt's height is fixed by an assumed volume for each oxide, which the added thickness mostly repeats.", "note": "This is one small glass. Its step scatters from glass to glass by 0.6 to 1.2 V, depending on the layer, so only the mean of many is a prediction. A state's shares are as our DFT code divides it among the atoms, and another division would give other shares.", "caution": "Some of these results are doubtful; see the notes after them.", "zero_of_the_shifts": "The blank only adds HfO₂ to HfO₂, which should shift nothing, yet its vacuum step lies 0.26 ± 0.05 V from that of the stack with no layer, for an unknown cause. So the zero of these shifts is unsure by about that much, and those from the blank were mostly more negative than the measured ones.", "threshold_shift_of_all_cells_V": {"mean": -0.479, "standard_error": 0.073, "cells": 128, "mean_from_the_stack_with_no_layer": -0.215}, "r2SCAN": {"vacuum_step_hafnia_less_silica_eV": -1.46, "slab_gap_eV": 4.162, "highest_filled_state_shares": {"O": 0.96, "Si": 0.01, "Hf": 0.01, "Dy": 0.01, "La": 0.01}, "lowest_empty_state_shares": {"O": 0.44, "Si": 0.01, "Hf": 0.34, "Dy": 0.04, "La": 0.17}, "threshold_shift_V": 0.169, "largest_force_left_eV_per_angstrom": 0.337, "dopants": {"Dy": {"effective_coordination_number": 5.04, "oxygen_bond_angstrom": 2.221, "share_of_its_oxygens_on_Si": 0.35, "share_of_its_oxygens_on_Hf": 0.65}, "La": {"effective_coordination_number": 5.27, "oxygen_bond_angstrom": 2.457, "share_of_its_oxygens_on_Si": 0.32, "share_of_its_oxygens_on_Hf": 0.68}}, "Si_O_Si_bridges": 42, "oxygens_on_one_Si": 12, "O_O_bonds": 0}, "structure_from_the_learned_potentials": {"cell_angstrom": [10.5, 10.5, 29.0], "elements": "O Si O Si O O O Si Si Si Si O O O O O O O Si O O O O O O O O Si Si O O O Si Si Si Si O O O O O Si O Si Si O O Si O O O Si Si Si O O Si O O O O O O O O O O Si Si O O Si O O O Hf Hf O O O O Hf Hf O O Hf O O O Hf Hf O Hf O O O O O O Hf Hf Hf O Hf Hf O O O O O O O O O Hf Hf Hf O O O O Hf Hf O O O Hf O O Hf O Hf Hf O Hf O O O O Hf O O O O Dy O O La La Dy O O O Dy O O O O O O La La O Dy", "tags": "00011100100010000111001100100010110000110000111000011111110011111011111012211122112222122111112111222211121111111112222122222211112121212212222211111111111111111111", "positions_angstrom": [[5.39, 8.342, 5.651], [2.246, 3.444, 5.734], [2.34, 6.485, 7.718], [3.597, 8.938, 10.706], [9.059, 5.131, 10.525], [6.273, 8.69, 13.336], [1.194, 2.421, 5.017], [0.856, 8.887, 6.233], [7.67, 4.471, 9.952], [4.861, 2.137, 6.349], [2.404, 6.354, 6.089], [0.125, 1.775, 7.342], [9.208, 1.181, 12.388], [1.341, 10.381, 5.795], [5.27, 7.155, 7.966], [6.27, 3.005, 6.361], [5.158, 4.375, 8.209], [1.179, 4.69, 11.241], [1.932, 0.972, 10.865], [1.638, 7.595, 16.305], [3.773, 2.955, 5.442], [7.704, 4.504, 8.245], [9.534, 9.072, 12.959], [3.515, 4.445, 12.404], [3.962, 6.274, 5.721], [1.108, 8.76, 7.83], [2.493, 8.052, 9.922], [6.443, 4.4, 7.214], [5.823, 9.786, 6.264], [7.312, 9.922, 5.675], [7.092, 0.452, 10.016], [1.628, 7.661, 5.494], [3.23, 1.532, 15.762], [6.577, 1.756, 10.826], [0.986, 2.712, 8.322], [5.941, 8.342, 8.822], [6.418, 5.698, 6.222], [5.719, 9.681, 7.893], [3.223, 0.022, 10.579], [2.287, 5.106, 15.832], [4.353, 1.982, 7.9], [0.433, 1.247, 5.838], [5.031, 0.62, 5.791], [8.786, 10.09, 6.228], [9.798, 10.273, 11.897], [5.06, 8.574, 10.149], [3.652, 8.53, 12.272], [1.553, 7.498, 8.732], [9.752, 8.802, 5.965], [9.444, 0.815, 5.376], [1.853, 4.984, 5.399], [2.619, 3.843, 11.222], [0.086, 5.107, 10.049], [4.73, 8.226, 13.488], [9.406, 9.845, 10.369], [0.95, 0.021, 11.761], [6.031, 1.746, 13.965], [5.231, 2.428, 10.218], [0.121, 3.906, 8.969], [8.699, 10.322, 7.843], [7.506, 8.418, 9.214], [6.429, 5.197, 10.642], [6.039, 1.412, 12.354], [0.428, 6.572, 9.445], [3.162, 3.816, 9.71], [2.088, 3.343, 7.333], [2.251, 2.324, 11.747], [8.179, 9.925, 9.337], [4.476, 3.156, 9.006], [7.693, 2.928, 10.593], [1.432, 1.623, 9.464], [5.295, 6.881, 6.364], [10.405, 0.469, 15.299], [7.824, 0.622, 23.979], [7.495, 9.372, 22.166], [5.174, 5.816, 19.792], [9.822, 0.615, 17.153], [5.982, 9.143, 18.012], [10.264, 0.627, 23.928], [4.967, 9.378, 21.97], [9.094, 0.712, 19.382], [0.257, 6.016, 16.15], [1.133, 4.122, 22.455], [2.573, 4.12, 23.981], [5.014, 7.626, 23.928], [8.969, 5.872, 23.555], [1.04, 0.645, 20.345], [7.823, 4.122, 23.983], [2.246, 2.372, 22.167], [10.212, 2.387, 19.846], [8.068, 7.826, 14.0], [3.942, 4.031, 19.438], [5.227, 2.426, 19.83], [6.221, 0.608, 20.357], [2.574, 0.621, 23.981], [8.705, 8.034, 19.546], [9.043, 3.967, 19.247], [4.936, 4.713, 16.689], [7.496, 2.373, 22.167], [3.718, 5.871, 23.556], [3.719, 9.37, 23.554], [6.383, 4.123, 22.456], [7.722, 6.119, 13.311], [10.227, 5.63, 19.624], [9.991, 9.466, 19.922], [2.246, 9.372, 22.166], [0.737, 7.568, 20.234], [5.755, 7.693, 20.373], [8.418, 9.681, 17.123], [1.14, 5.545, 18.174], [3.248, 2.399, 17.174], [6.328, 4.173, 20.302], [9.228, 6.209, 17.591], [2.673, 0.146, 16.441], [3.21, 4.432, 17.559], [1.132, 0.622, 22.455], [8.969, 2.372, 23.556], [10.264, 4.127, 23.925], [10.218, 2.379, 21.971], [0.68, 1.94, 18.107], [7.824, 7.622, 23.98], [1.133, 7.622, 22.453], [8.969, 9.372, 23.555], [2.573, 7.62, 23.979], [10.217, 9.381, 21.969], [10.217, 5.881, 21.969], [5.058, 9.535, 19.802], [0.843, 4.098, 20.361], [3.25, 9.285, 18.983], [7.746, 7.813, 17.783], [2.246, 5.87, 22.166], [2.277, 0.611, 18.492], [6.383, 7.622, 22.455], [4.749, 1.428, 15.041], [6.382, 0.621, 22.454], [6.526, 6.221, 18.315], [7.496, 5.871, 22.169], [10.264, 7.627, 23.925], [7.132, 7.516, 15.841], [3.718, 2.371, 23.557], [4.968, 2.378, 21.972], [5.013, 4.126, 23.927], [5.014, 0.623, 23.927], [4.967, 5.88, 21.971], [1.967, 7.699, 18.422], [10.375, 4.413, 14.911], [3.764, 6.426, 18.421], [7.339, 4.125, 17.476], [4.803, 7.057, 16.221], [1.906, 4.084, 14.038], [0.621, 9.66, 18.201], [2.237, 2.134, 14.674], [4.791, 6.606, 13.818], [5.924, 5.081, 12.729], [6.119, 2.243, 18.052], [9.925, 7.413, 14.99], [8.491, 2.044, 16.698], [3.933, 8.791, 14.794], [7.16, 0.842, 14.689], [3.809, 1.055, 19.632], [9.089, 2.321, 14.273], [1.27, 9.151, 14.684], [6.52, 3.297, 14.053], [6.639, 0.507, 16.803]]}, "structure_after_r2SCAN": {"cell_angstrom": [10.5, 10.5, 29.0], "elements": "O Si O Si O O O Si Si Si Si O O O O O O O Si O O O O O O O O Si Si O O O Si Si Si Si O O O O O Si O Si Si O O Si O O O Si Si Si O O Si O O O O O O O O O O Si Si O O Si O O O Hf Hf O O O O Hf Hf O O Hf O O O Hf Hf O Hf O O O O O O Hf Hf Hf O Hf Hf O O O O O O O O O Hf Hf Hf O O O O Hf Hf O O O Hf O O Hf O Hf Hf O Hf O O O O Hf O O O O Dy O O La La Dy O O O Dy O O O O O O La La O Dy", "tags": "00011100100010000111001100100010110000110000111000011111110011111011111012211122112222122111112111222211121111111112222122222211112121212212222211111111111111111111", "positions_angstrom": [[5.39, 8.342, 5.651], [2.246, 3.444, 5.734], [2.34, 6.485, 7.718], [3.587, 8.998, 10.619], [9.126, 5.126, 10.565], [6.194, 8.626, 13.295], [1.194, 2.421, 5.017], [0.856, 8.887, 6.233], [7.721, 4.555, 9.919], [4.861, 2.137, 6.349], [2.404, 6.354, 6.089], [0.125, 1.775, 7.342], [9.538, 1.727, 12.156], [1.341, 10.381, 5.795], [5.27, 7.155, 7.966], [6.27, 3.005, 6.361], [5.158, 4.375, 8.209], [1.256, 4.696, 11.24], [2.057, 1.058, 10.817], [1.602, 8.548, 16.219], [3.773, 2.955, 5.442], [7.704, 4.504, 8.245], [9.393, 9.637, 12.868], [3.766, 4.656, 12.107], [3.962, 6.274, 5.721], [1.108, 8.76, 7.83], [2.487, 8.082, 9.898], [6.443, 4.4, 7.214], [5.823, 9.786, 6.264], [7.312, 9.922, 5.675], [7.036, 0.54, 9.963], [1.628, 7.661, 5.494], [3.779, 2.372, 15.675], [6.569, 1.856, 10.784], [0.986, 2.712, 8.322], [5.941, 8.342, 8.822], [6.418, 5.698, 6.222], [5.719, 9.681, 7.893], [3.292, 0.078, 10.435], [2.746, 6.154, 15.897], [4.353, 1.982, 7.9], [0.433, 1.247, 5.838], [5.031, 0.62, 5.791], [8.786, 10.09, 6.228], [9.862, 10.711, 11.776], [5.053, 8.55, 10.152], [3.526, 8.691, 12.206], [1.553, 7.498, 8.732], [9.752, 8.802, 5.965], [9.444, 0.815, 5.376], [1.853, 4.984, 5.399], [2.725, 3.882, 11.191], [0.148, 5.093, 10.063], [4.606, 8.354, 13.391], [9.424, 10.144, 10.31], [1.046, 0.138, 11.723], [6.444, 2.13, 13.842], [5.182, 2.486, 10.242], [0.121, 3.906, 8.969], [8.699, 10.322, 7.843], [7.498, 8.495, 9.276], [6.555, 5.435, 10.552], [6.208, 1.51, 12.348], [0.448, 6.571, 9.462], [3.103, 3.813, 9.621], [2.088, 3.343, 7.333], [2.478, 2.347, 11.718], [8.154, 10.021, 9.336], [4.448, 3.168, 8.99], [7.654, 3.023, 10.506], [1.442, 1.651, 9.46], [5.295, 6.881, 6.364], [10.866, 1.332, 15.01], [8.365, 1.553, 23.778], [8.037, 10.303, 21.964], [5.656, 6.72, 19.616], [10.445, 1.525, 16.908], [6.608, 10.042, 17.884], [10.806, 1.558, 23.727], [5.508, 10.309, 21.768], [9.639, 1.63, 19.212], [0.622, 6.761, 16.021], [1.675, 5.053, 22.253], [3.114, 5.052, 23.779], [5.555, 8.558, 23.726], [9.511, 6.803, 23.353], [1.58, 1.558, 20.152], [8.365, 5.053, 23.782], [2.788, 3.303, 21.965], [10.758, 3.316, 19.655], [8.296, 8.203, 13.865], [4.419, 4.919, 19.317], [5.704, 3.305, 19.643], [6.767, 1.52, 20.162], [3.115, 1.552, 23.779], [9.389, 8.741, 19.376], [9.547, 4.868, 19.132], [5.396, 5.488, 16.546], [8.037, 3.304, 21.966], [4.26, 6.802, 23.354], [4.26, 10.301, 23.353], [6.925, 5.054, 22.254], [7.882, 6.384, 13.438], [10.666, 6.592, 19.496], [10.522, 10.383, 19.717], [2.787, 10.303, 21.965], [1.362, 8.543, 20.08], [6.292, 8.6, 20.18], [9.087, 10.521, 17.053], [1.521, 6.492, 18.079], [3.859, 3.143, 17.165], [6.83, 5.081, 20.074], [9.571, 6.967, 17.386], [2.977, 1.059, 16.209], [3.684, 5.239, 17.44], [1.674, 1.553, 22.254], [9.511, 3.304, 23.355], [10.806, 5.058, 23.723], [10.76, 3.31, 21.769], [1.224, 2.874, 17.907], [8.366, 8.553, 23.778], [1.675, 8.553, 22.251], [9.51, 10.303, 23.354], [3.115, 8.552, 23.777], [10.759, 10.312, 21.767], [10.758, 6.812, 21.768], [5.582, 10.454, 19.618], [1.349, 5.031, 20.189], [3.866, 10.16, 18.601], [8.281, 8.697, 17.664], [2.787, 6.802, 21.964], [2.825, 1.484, 18.333], [6.924, 8.553, 22.253], [5.29, 1.933, 15.072], [6.924, 1.552, 22.252], [6.962, 7.128, 18.121], [8.038, 6.802, 21.967], [10.806, 8.558, 23.724], [7.614, 8.369, 15.749], [4.26, 3.302, 23.355], [5.51, 3.309, 21.77], [5.555, 5.057, 23.726], [5.556, 1.555, 23.725], [5.508, 6.812, 21.769], [2.441, 8.595, 18.189], [11.007, 5.153, 14.745], [4.227, 7.26, 18.232], [7.89, 4.986, 17.423], [5.355, 7.79, 16.133], [2.625, 5.266, 13.952], [1.184, 10.596, 18.059], [3.088, 3.341, 14.626], [4.494, 6.727, 13.72], [6.094, 5.474, 12.623], [6.659, 3.109, 17.908], [10.213, 7.898, 14.625], [9.037, 2.891, 16.47], [3.939, 9.109, 14.666], [7.69, 1.407, 14.563], [4.327, 1.862, 19.576], [9.536, 3.089, 13.96], [1.477, 9.812, 14.415], [6.844, 3.686, 13.669], [7.273, 1.375, 16.714]]}, "notes_on_the_results": {"known_limit": "Where our DFT code holds a lanthanide's 4f shell in the core, it uses pslibrary's PAW files with an added f projector. That projector was set by agreement with VASP, so a repeat in VASP isn't wholly independent. "}, "run_times": ["melt and quench of 2 cells with the learned potential PET-MAD, 64 runs (164 atoms): 2,774 to 5,912 s each on 4 vCPUs (AMD EPYC, Intel Xeon).", "r²SCAN relaxation in our DFT code, 128 runs (164 atoms): 111 to 2,070 s each on 16 vCPUs (AMD EPYC, Intel Xeon).", "HSE06 single point in our DFT code, 4 runs (164 atoms): 469 to 1,177 s each on 16 vCPUs (AMD EPYC, Intel Xeon)."]}